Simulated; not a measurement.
{"formula": "NaSm3GeS7", "space_group": "P6_3", "property": "Bader charges", "method": {"name": "r²SCAN, with Bader's analysis of the density", "program": "our DFT code", "known_error": "In our tests on ten compounds of lanthanides with 4f in the core, our DFT code's charge on the lanthanide was 0.03 to 0.08 e higher than VASP's, and no other element's differed by more."}, "notes": ["Sites are numbered by element in the order of the structure's list, and are given only where an element's atoms differ by 0.05 e or more.", "A Bader charge is not an oxidation state: in a salt it's usually smaller, and in an alloy it also counts how the atoms share the space.", "Our own script averages the atoms' charges, and gives any maximum of the density on a bond between two like atoms of a non-metal or metalloid to those atoms.", "The remaining notes are on the crystal's structure and ground state.", "Sm is calculated as trivalent, with its 4f electrons held in the core, so their moment and levels are left out. Its PAW file is pslibrary's, regenerated with an added f projector that was set by agreement with VASP.", "Sm's empty 4f level may really lie below the conduction band, and narrow the gap.", "The gap in r²SCAN is usually too narrow, unless a real 4f level lies inside it."], "values": {"mean_charges_e": {"Na": 0.82, "Sm": 1.98, "Ge": 1.44, "S": -1.17}, "charges_of_unlike_sites_e": {"S1": -1.05, "S2": -1.35, "S3": -1.03}, "mean_basin_volumes_Å3": {"Na": 7.5, "Sm": 17.8, "Ge": 11.8, "S": 26.7}}, "structure": {"cell": {"a": 10.135, "c": 5.831}, "sites": [["Na", "2a", 0, 0, 0], ["Sm", "6c", 0.1298, 0.361, 0.2769], ["Ge", "2b", "1/3", "2/3", 0.8605], ["S", "2b", "1/3", "2/3", 0.4856], ["S", "6c", 0.0951, 0.2595, 0.7474], ["S", "6c", 0.1046, 0.5849, 0.017]], "relaxed_in": "r²SCAN", "starting_structure": "a calculated one from the Materials Project"}, "ground_state": {"method": "r²SCAN", "program": "our DFT code", "energy_above_hull_meV_per_atom": 18, "magnetic_order_without_4f_moments": "none"}, "run_times": {"this_property": ["Our DFT code, r²SCAN single point with Bader charges (24 atoms, 112 k-points): 19 s on 16 vCPUs (AMD EPYC)."]}}